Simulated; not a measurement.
{"formula": "Ba8Bi5F", "space_group": "I-4", "property": "relaxed structure and formation energy", "method": {"name": "r²SCAN+rVV10", "program": "our DFT code"}, "notes": ["A learned potential took the relaxation's first steps, and DFT finished it. No distortion of lower symmetry was looked for, except any that an order of spins or orbitals brings, so the crystal may be unstable against one.", "The values with spin–orbit coupling rest on a further run, with no atom moved. All the others leave it out. In our tests on six compounds, our DFT code and VASP differed by 0.01 eV per atom on average in the coupling's effect on the formation energy.", "The hull is built from a list of measured and predicted phases of these elements, in the same method. Most of those were relaxed by a learned potential and then loosely by DFT, which in a few left the potential's cell as it was.", "Without spin–orbit coupling, which lowers free atoms of Tl, Pb, Bi and Po, the cohesive energy is too high.", "A label such as Ba1 counts that element's sites, in the structure's order.", "The formation energy is relative to bcc Ba, rhombohedral Bi and F₂ molecules.", "Our list of phases has no other structure of this formula, so none was compared.", "Its two gaps alone don't show whether spin–orbit coupling has inverted the bands.", "Without spin–orbit coupling, the gap in r²SCAN+rVV10 of a compound of Pb, Bi or Po can be far wider than the real one, as it is in PbTe and Bi₂Te₃.", "With spin–orbit coupling a gap in r²SCAN+rVV10 is usually too narrow, unless the bands are inverted, so it needn't be nearer the real one than the gap without."], "caution": "Some of these results are doubtful; see the notes after them.", "structure": {"cell": {"a": 10.367, "c": 10.703}, "sites": [["Ba", "8g", 0.0642, 0.1961, 0.2963], ["Ba", "8g", 0.0779, 0.3161, 0.9276], ["Bi", "2a", 0, 0, 0], ["Bi", "8g", 0.1255, 0.2485, 0.6161], ["F", "2c", 0, 0.5, 0.25]], "relaxed_in": "r²SCAN+rVV10", "before_relaxation": {"source": "a calculated one from the Alexandria database", "space_group": "I-4", "cell": {"a": 10.519, "c": 10.907}, "sites": [["Ba", "8g", 0.0614, 0.1984, 0.2977], ["Ba", "8g", 0.0769, 0.3133, 0.9235], ["Bi", "2a", 0, 0, 0], ["Bi", "8g", 0.1263, 0.2489, 0.6144], ["F", "2c", 0, 0.5, 0.25]]}}, "values": {"formation_energy_eV_per_atom": -1.425, "energy_above_hull_meV_per_atom": 99, "cohesive_energy_eV_per_atom": 3.67, "band_gap_eV": 0.68, "gap_is_direct": true, "least_direct_gap_eV": 0.68, "density_g_per_cm3": 6.24, "volume_Å3_per_atom": 41.09, "magnetic_order": "none", "formation_energy_with_spin_orbit_eV_per_atom": -1.412, "band_gap_with_spin_orbit_eV": 0.29, "least_direct_gap_with_spin_orbit_eV": 0.29, "dimensions_of_bonding": 3, "is_polar": false, "nearest_neighbours_Å": {"Ba–F": 3.26, "Ba–Bi": 3.44}, "neighbours": {"Ba1": "1 F at 3.26 Å, 5 Bi at 3.45 to 3.96 Å and 2 Ba at 3.97 and 4.14 Å", "Ba2": "5 Bi at 3.44 to 3.74 Å and 3 Ba (1 at 3.97 and 2 at 4.14 Å)", "Bi1": "8 Ba (4 at 3.46 and 4 at 3.83 Å) [distorted triangular dodecahedron]", "Bi2": "8 Ba at 3.44 to 3.96 Å", "F": "4 Ba at 3.26 Å"}, "lowest_mixture_of_other_formulas": [{"formula": "Ba5Bi3F", "space_group": "I4/mcm", "share_of_atoms": 0.643, "formation_energy_eV_per_atom": -1.717, "structure_is_from": "Alexandria"}, {"formula": "Ba3Bi2", "space_group": "I-42d", "share_of_atoms": 0.357, "formation_energy_eV_per_atom": -1.177, "structure_is_by_analogy": true}], "energy_above_that_mixture_meV_per_atom": 99}, "notes_on_the_results": {"notes": ["With a gap as narrow as this crystal's, r²SCAN+rVV10 can put the wrong valley lowest, as it does in Ge.", "No moments survive from a start with parallel spins.", "The band gap is direct, at Γ."], "on_the_method": {"known_error": "On compounds with a large volume per atom in our tests, it missed measured formation enthalpies by 0.06 eV per atom and volumes by 1.7% on average. Its competing phases and elements may have used any of our builds. Put on one zero, their energies agreed within 0.13 meV per atom in nine of ten, but about one magnetic run in fifty ended in another state."}}, "run_times": {"relaxation_and_ground_state": ["The learned potential PET-MAD, first guess at the structure, which DFT may not use (14 atoms): 13 s on 4 vCPUs (AMD EPYC).", "Our DFT code, r²SCAN+rVV10 single point, 2 runs (14 atoms, 3×3×3 k-mesh): 10 s and 19 s (spin-polarised) on 4 vCPUs (AMD EPYC).", "Our DFT code, r²SCAN+rVV10 relaxation, 2 runs (14 atoms): 11 s (4×4×4 k-mesh, 2 steps) and 14 s (32 k-points, 5 steps) on 16 vCPUs (AMD EPYC).", "Our DFT code, r²SCAN+rVV10 single point with band energies (14 atoms, 45 k-points, bands at 44 k-points): 18 s on 16 vCPUs (AMD EPYC).", "Our DFT code, r²SCAN+rVV10 single point with band energies (14 atoms, 45 k-points, bands at 3 k-points): 12 s on 4 vCPUs (AMD EPYC).", "Our DFT code, r²SCAN+rVV10+SOC single point with band energies, 2 runs (14 atoms, 3×3×3 k-mesh): 17 s (bands at 7 k-points) and 21 s (with a search for the band edges over many further k-points) on 16 vCPUs (AMD EPYC).", "Together these used 25 vCPU-minutes."]}}